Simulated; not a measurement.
{"step": "CH3C(CH3)CH3* → CH3C(CH2)CH3* + H*", "face": "HfN(100)", "about": "Part of a network of reactions for the thermal atomic layer deposition of HfN on itself. The slab was cut from the crystal at rev-vdW-DF2's lattice (a = 4.529 Å), and is 6.9 Å thick, with its lowest 50% of atoms held and Hf and N outermost. In rev-vdW-DF2 it had the lowest surface energy of 6 endings with the film's own formula, of 6 low-index faces that aren't polar, each in its smallest cell. In rev-vdW-DF2's tests of this slab with Cl, CO and an adatom, a finer k-mesh than the energies' moved an energy of adsorption by up to 0.02 eV (1.1%), a wider cell (where the site was the same) by 0.01 eV (0.6%), and more held layers by 0.07 eV (3.0%), where the percentages are of those energies' mean size. Its low work function can bring the program's warning of density in the vacuum, but 7.5 Å more vacuum moved the energies of NH₃, NH₂ and Br by at most 0.001 eV (0.1% of their binding). Vibrations are taken on a rigid slab, so by the reduced mass the stretch of a bond to one of its N, other than H's, can be a quarter or more too low.", "method": "Plane-wave PAW DFT in our DFT code. rev-vdW-DF2 made the structures and vibrations, from starts that learned potentials proposed, and r²SCAN+rVV10, optB88-vdW and RPBE are single points on those structures. optB88-vdW is close kin to rev-vdW-DF2, so their agreement shows little, and RPBE has no dispersion, so it binds large fragments too weakly. A star marks what is adsorbed. Each fragment is alone in its cell on a clean face, where a film that grows is crowded and rough. Energies are electronic, with no zero-point energy unless they say so. The slab is Hf40N40, with its lowest 40 atoms held, in a cell of 1.03 nm² by 25 Å, with a dipole correction. Its k-mesh is 2×2 shifted for structures and 3×3 for energies, which are extrapolated from a Gaussian smearing of 0.2 eV. Each energy had a search for lower electronic states. rev-vdW-DF2's also tested for a magnet, and the other methods have spin only where it found one. Wavenumbers are with the slab held still, so by the reduced mass the stretch of a bond to one of its atoms is too low, by up to about half where that atom is much the lighter. Reactants and products are each at their lowest found, and apart, from runs that aren't among those timed here. Atoms count as bonded within 1.22 times the sum of their covalent radii plus 0.1 Å, and hollows of different stacking aren't told apart.", "search": "The learned potential PET-MAD began 18 scans and 40 guesses with the bonds half made, and refined the lowest, which it also tried at 24 other places. Another learned potential climbed from 32 copies of the lowest tops. DFT tried 4 of the lowest paths, and a lower one may exist. Moves between sites and conformers are taken to be faster than the step. One calculator jumped between all these structures, which is the likely cause of any warning on its trajectory's energy.", "known_errors": ["Against 15 barriers of small molecules on Ru, Rh, Ir and NiAl, derived from measurements (three are those of functionals that match molecular beams, one of them RPBE), the mean absolute error was 0.41 eV (46% of the mean size) in rev-vdW-DF2, 0.50 (55%) in r²SCAN+rVV10, 0.35 (39%) in optB88-vdW and 0.16 (18%) in RPBE. On average rev-vdW-DF2 put the 7 from the gas 0.56 eV (77%) too low, the 5 splittings on the surface 0.29 eV (31%) too low and the 3 recombinations 0.28 eV (22%) too high. In rev-vdW-DF2, 29 differences between them of over 0.2 eV (0.87 on average) were 58% off, and 86% had the right sign. So rev-vdW-DF2 missed our pass mark (0.2 eV and 25%, with differences under 50% off and 85% right in sign). RPBE met it. Trends between faces are barely tested. No measured case had a halogen, a precursor or a large ligand, or was on Mo or a silicide.", "A random 162 steps were searched again on PET-MAD alone, about three times as hard and from another seed. In rev-vdW-DF2 its top was over 0.1 eV lower (about 14% of a typical barrier) in 24, and that much higher in 11. Only 10 of the lower ones were converged saddles that lead to the products, and those were at most 0.5 eV lower.", "As a test of the program alone, VASP made r²SCAN+rVV10 single points on the same structures for 1099 steps of smaller fragments without spin. Its barriers differed from our DFT code's by a mean 0.004 eV (0.6% of their mean size), and by at most 0.03."], "outcome": "The top is a saddle that was converged on DFT's forces, with a negative curvature along its mode. DFT relaxations from its two sides gave the structures before and after it. Those could stop at 0.05 eV/Å, so either may be a shelf and no true minimum.", "top_above_the_reactants_eV": {"rev-vdW-DF2": 1.36, "r²SCAN+rVV10": 1.48, "optB88-vdW": 1.35, "RPBE": 1.46, "range": "0.13 eV, 9% of their mean size (0.13 eV without RPBE)"}, "reaction_energy_eV": {"rev-vdW-DF2": 0.32, "r²SCAN+rVV10": 0.04, "optB88-vdW": 0.18, "RPBE": 0.25, "range": "0.28 eV, 142% of their mean size (0.28 eV without RPBE)", "signs": "agree"}, "rates": {"about": "By transition-state theory, at kT/h over the highest in free energy of the top and the two sides, with no tunnelling, diffusion or count of equivalent paths. Where two fragments meet, a constant is per site, and is to be multiplied by both coverages. The adsorbate's atoms vibrate harmonically on a rigid slab, with imaginary modes and those under 50 cm⁻¹ raised to that, which understates the entropy of what is loosely bound.", "°C": [200, 300, 400], "forward": {"rev-vdW-DF2_zero_point_change_to_the_top_eV": -0.15, "rev-vdW-DF2_prefactor_over_the_top_at_300_°C_per_s": "9.9e+12", "log10_rate_constant_per_s": {"rev-vdW-DF2": [0.0, 2.3, 4.0], "r²SCAN+rVV10": [-1.3, 1.3, 3.1], "optB88-vdW": [0.1, 2.4, 4.1], "RPBE": [-1.1, 1.4, 3.2], "range": [1.4, 1.1, 1.0], "range_without_RPBE": [1.4, 1.1, 1.0]}}, "backward": {"rev-vdW-DF2_zero_point_change_to_the_top_eV": 0.05, "rev-vdW-DF2_prefactor_over_the_top_at_300_°C_per_s": "1.1e+13", "log10_rate_constant_per_s": {"rev-vdW-DF2": [1.4, 3.5, 4.9], "r²SCAN+rVV10": [-2.8, 0.0, 2.0], "optB88-vdW": [0.0, 2.3, 3.9], "RPBE": [-0.4, 2.0, 3.7], "range": [4.2, 3.5, 2.9], "range_without_RPBE": [4.2, 3.5, 2.9]}}}, "in_rev-vdW-DF2": {"apart": {"CH3C(CH3)CH3*": "C to 1 Hf", "CH3C(CH2)CH3*": "C to 1 Hf (×2)", "H*": "H to 1 Hf"}, "along_the_path": {"before": {"eV_against_the_top_on_the_structures_mesh": -1.34, "parting_C1–H2_Å": 1.11, "bonded": "C to 1 Hf"}, "top": {"eV_against_the_top_on_the_structures_mesh": 0.0, "parting_C1–H2_Å": 1.79, "bonded": "H to 1 Hf; C to 1 Hf"}, "after": {"eV_against_the_top_on_the_structures_mesh": -1.08, "parting_C1–H2_Å": 3.17, "bonded": "C to 1 Hf; H to 1 Hf"}}, "at_the_top": {"bonds_to_the_slab_Å": {"H2–Hf(s)": [1.97], "C5–Hf(s)": [2.75]}, "own_bonds_Å": {"C1–C5": 1.39, "C5–C6": 1.52, "C5–C10": 1.52}, "bader_charge_e": -0.69, "bader_charges_e": {"C1": -0.02, "C5": -0.16, "C6": -0.01, "C10": 0.03}, "work_function_eV": {"clean": 2.87, "with_it": 2.82}, "d_band_centre_of_the_bonded_atoms_when_clean_eV": 1.44, "largest_move_of_a_slab_atom_Å": 0.13, "wavenumbers_cm-1": "697i 59 78 94 159 179 229 239 271 356 399 415 464 764 842 890 929 949 1000 1015 1028 1224 1312 1325 1341 1394 1425 1428 1439 1461 1524 2849 2857 2879 2892 2921 2992 3036 3119", "structure_Å": "C1 0.00 0.00 3.02; H2 -1.38 -0.21 1.90; H3 -0.50 -0.86 3.45; H4 -0.43 0.97 3.29; C5 1.34 -0.09 2.64; C6 1.98 -1.46 2.77; H7 2.95 -1.52 2.23; H8 2.22 -1.71 3.82; H9 1.30 -2.26 2.41; C10 2.26 1.07 2.98; H11 2.60 0.99 4.03; H12 1.78 2.05 2.86; H13 3.19 1.07 2.37; Hf(s) -1.80 -0.45 -0.01; Hf(s) 1.22 0.54 -0.04"}}, "run_times": ["a search for a fragment's poses with the learned potential PET-MAD (93 atoms): 609 s on 16 vCPUs (Intel Xeon).", "a search for a step's saddles with the learned potential PET-MAD (93 atoms): 1,349 s on 16 vCPUs (AMD EPYC).", "rev-vdW-DF2 search for a saddle and its ends in our DFT code, with the learned potential PET-MAD choosing the steps, 2 runs (93 atoms): 1,396 to 1,561 s each on 16 vCPUs (AMD EPYC, Intel Xeon).", "rev-vdW-DF2 relaxation of a slab in our DFT code (80 atoms): 41 s on 16 vCPUs (AMD EPYC).", "rev-vdW-DF2 single point on a slab in our DFT code, with a search for lower electronic states, 3 runs (80 to 93 atoms): 50 to 641 s each on 16 vCPUs (AMD EPYC, Intel Xeon).", "r²SCAN+rVV10 single point on a slab in our DFT code, with a search for lower electronic states, 2 runs (80 to 93 atoms): 185 to 372 s each on 16 vCPUs (AMD EPYC, Intel Xeon).", "optB88-vdW single point on a slab in our DFT code, with a search for lower electronic states, 2 runs (80 to 93 atoms): 68 to 97 s each on 16 vCPUs (AMD EPYC).", "RPBE single point on a slab in our DFT code, with a search for lower electronic states, 2 runs (80 to 93 atoms): 60 to 77 s each on 16 vCPUs (AMD EPYC, Intel Xeon).", "searches for saddles and their ends with a learned potential, and not DFT (93 atoms): 16 s on one shared H100.", "rev-vdW-DF2 force constants of an adsorbate by finite differences in our DFT code, 3 runs (93 atoms): 481 to 810 s each on 16 vCPUs (AMD EPYC)."]}